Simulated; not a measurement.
{"material": "ZrO2 with Nd on 6.25% of the cation sites and compensating vacancies on 1.56% of the O sites, as a (001) film at 0% biaxial strain", "series": ["ZrO2 with 2 X on cation sites and 1 anion vacancy, in a cell of 32 formula units, as a (001) film at 0% strain: the element X changes", "Fluorite oxides with 2 Nd on cation sites and 1 anion vacancy, in a cell of 32 formula units, as a (001) film at 0% strain: the host changes", "ZrO2 with 2 Nd on cation sites and 1 anion vacancy, in a cell of 32 formula units, as a (001) film: the strain changes"], "method": "Plane-wave PAW DFT in our DFT code, with static nuclei, in a neutral periodic cell of 32 formula units, Zr30Nd2O63. Structures were searched with the learned potential PET-MAD, which also proposed the steps, and relaxed on r²SCAN+rVV10's forces at the k-point (¼, ¼, ¼). Values in r²SCAN, PBEsol and LDA are each relaxed again in that functional, on its own lattice, and HSE06's are single points on the r²SCAN+rVV10 structures. Energies, gaps and charges are taken on four k-points that include Γ, after a search for lower electronic states, which also tries spin in the main method, and in the others if the gap is narrow. A gap is between the last filled and the first empty level there, a defect's included. The smooth cutoff is centred at 570 eV, or 510 eV in HSE06. The film is a bulk cell with no surfaces, whose plane is held at this strain from the same composition's stress-free polar phase (positive is tensile). It can stretch and shear out of that plane. The polar phase's long axis is a, its polar and spacer layers alternate along b, and its polar axis is c. Space groups are those of the pure oxides. Each phase was tested for a plateau by relaxing its atoms further, towards 0.001 eV/Å, and then its cell if they moved, and any fall of over 0.5 meV per formula unit was kept. The cations are in one fixed quasi-random arrangement. The 4f shell of Nd is held in the core. Coordinations are Hoppe's effective ones, with their weighted bond lengths. PET-MAD tried each compensating vacancy or guest anion on each site in turn, separately in each stress-free phase. The search for the tetragonal phase leans against forms in which Hf and Zr lose their eighth bond, and of two searches for a sevenfold phase, one that keeps it whole is preferred to one that half collapses. Each rival phase is clamped to the same plane, in the lowest of the orientations that fit it best. The polar phase has the film's named orientation, and is listed again in its own lowest one, which is the fair match for its rivals. Lattices are in the first one's axes. The orientations that are tried follow the pure phase's shape and symmetry, so with dopants or vacancies an untried one can lie lower. The other methods keep the main one's orientations, which needn't be their lowest, as the functionals differ in how far they favour a denser one. A phase that wasn't found may last in an orientation that fits less well. Two cells' levels are lined up by the mean electrostatic potential at their O atoms. There is no vibrational, surface or interface energy.", "known_errors": ["The checks against measurements give mean differences, for r²SCAN+rVV10 unless another method is named. Our marks were set beforehand. A value's is in brackets, and changes between compositions or stresses have to be within 50% of their size, with 80% going the right way.", "The polar phase's lattice constants, against measured ones of HfO2 with Ce, Y or Zr and of ZrO2: 0.6% off on 16 values (mark 1%). This met our marks.", "The HSE06 gap, against a film of Hf0.5Zr0.5O2: 6% too high on 1 value (mark 10%). This met our marks.", "The tetragonal phase's energy over the monoclinic's at 0 K, against the heats of that change in hot HfO2 and ZrO2: 28% too high on 2 values (mark 30%); the change is 98% off. This missed our marks.", "Whether the dopants with which one lab found a high remanent polarisation (Y, La, Sr, Ba, Nd, Sm and Er) favour polar over monoclinic HfO2, at 6.25%, more than those with a low one (Al, Ga, In, Mg, Co and Ni): 42 of 42 pairs go the right way. This met our marks. The order within either group wasn't tested.", "Which way HfO2's phases move with more Y, Sr, Ba, Mg or Ce, against experiment: 5 of 6 go the right way. This met our marks. The wrong one is Mg's.", "Other dopants weren't checked, nor the effects of vacancies or strain.", "VASP's r²SCAN+rVV10 differs by 6% on 23 energies (of 36 meV per formula unit on average).", "In undoped crystals, on 33 energies (of 47 meV per formula unit on average), the differences from the RPA are 6% for r²SCAN+rVV10, 33% for r²SCAN, 13% for PBEsol, 35% for LDA and 50% for HSE06.", "A doped cell's stress-free phases are searched twice, the second time harder. So a lower form may remain.", "Another quasi-random arrangement of the dopants changed 84 energies between phases by 24% on average, and 28 meV per formula unit at most."], "energy_over_the_polar_phase_meV_per_formula_unit": {"monoclinic (P2₁/c)": {"r²SCAN+rVV10": -10.1, "r²SCAN": -22.4, "PBEsol": -26.5, "LDA": -14.6, "HSE06": -31.5, "methods_agree_on_the_sign": "yes"}, "antipolar orthorhombic (Pbca)": {"r²SCAN+rVV10": -6.0, "r²SCAN": -1.9, "PBEsol": -3.9, "LDA": -6.1, "HSE06": 0.6, "methods_agree_on_the_sign": "too close to tell"}, "tetragonal (P4₂/nmc)": {"r²SCAN+rVV10": 8.2, "r²SCAN": 10.7, "PBEsol": 7.3, "LDA": -3.9, "HSE06": 11.4, "methods_agree_on_the_sign": "no"}, "best-oriented polar": {"r²SCAN+rVV10": 0.0, "r²SCAN": 0.0, "PBEsol": 0.0, "LDA": 0.0, "HSE06": 0.0, "methods_agree_on_the_sign": "too close to tell"}}, "lowest_of_these": {"r²SCAN+rVV10": "monoclinic", "r²SCAN": "monoclinic", "PBEsol": "monoclinic", "LDA": "monoclinic", "HSE06": "monoclinic"}, "changes": {"from": "ZrO2 with Nd on 6.25% of the cation sites and compensating vacancies on 1.56% of the O sites, stress-free", "the monoclinic (P2₁/c) phase's energy over that of the polar phase in the film's named orientation, in meV per formula unit": {"r²SCAN+rVV10": 3.5, "r²SCAN": 6.0, "PBEsol": 5.0, "LDA": 3.8, "HSE06": 7.9, "methods_agree_on_the_sign": "yes"}, "the antipolar orthorhombic (Pbca) phase's energy over that of the polar phase in the film's named orientation, in meV per formula unit": {"r²SCAN+rVV10": 1.3, "r²SCAN": 1.6, "PBEsol": 1.2, "LDA": 1.0, "HSE06": 1.8, "methods_agree_on_the_sign": "too close to tell"}, "the tetragonal (P4₂/nmc) phase's energy over that of the polar phase in the film's named orientation, in meV per formula unit": {"r²SCAN+rVV10": 8.7, "r²SCAN": 6.3, "PBEsol": 9.7, "LDA": 17.1, "HSE06": 7.1, "methods_agree_on_the_sign": "yes"}, "the polar phase's gap, in eV": {"r²SCAN+rVV10": 0.0, "r²SCAN": 0.0, "PBEsol": 0.0, "LDA": 0.0, "HSE06": 0.0, "methods_agree_on_the_sign": "too close to tell"}, "the polar phase's last filled and first empty levels, in eV": {"HSE06": [0.0, 0.0]}}, "phases": {"polar orthorhombic (Pca2₁)": {"search": "PET-MAD relaxed 17 starts, of which 17 kept this phase, and r²SCAN+rVV10 refined 1.", "r²SCAN+rVV10": {"a_b_c_A": [5.295, 5.083, 5.122], "angles_deg": [89.7, 90.0, 90.0], "volume_per_cation_site_A3": 34.47, "by_element": {"Nd": {"coordination": 6.5, "bond_A": 2.351, "bader_charge_e": 2.2}, "Zr": {"coordination": 6.6, "bond_A": 2.144, "bader_charge_e": 2.69}, "O": {"coordination": 3.3, "bond_A": 2.149, "bader_charge_e": -1.35}}, "mean_anion_shifts_from_fluorite_A": {"tetragonal_along_a": 0.35, "polar_along_c": 0.273, "antipolar_along_c": 0.268}, "mean_stress_in_the_plane_GPa": 0.0, "rms_shift_from_the_pure_phase_A": 0.12}, "r²SCAN": {"a_b_c_A": [5.311, 5.096, 5.137], "angles_deg": [89.7, 90.0, 90.0]}, "PBEsol": {"a_b_c_A": [5.279, 5.073, 5.11], "angles_deg": [89.7, 90.0, 90.0]}, "LDA": {"a_b_c_A": [5.234, 5.039, 5.069], "angles_deg": [89.7, 90.0, 90.0]}, "gap_eV": {"r²SCAN+rVV10": 3.75, "r²SCAN": 3.8, "PBEsol": 3.33, "LDA": 3.3, "HSE06": 4.82}, "lowest_sites_found": [{"what": "anion vacancy", "bonded_sites": ["Nd", "Zr", "Zr"], "nearest_dopant_A": 2.0}]}, "monoclinic (P2₁/c)": {"search": "PET-MAD relaxed 18 starts, of which 18 kept this phase, and r²SCAN+rVV10 refined 2.", "r²SCAN+rVV10": {"a_b_c_A": [5.295, 5.083, 5.293], "angles_deg": [98.2, 90.1, 90.0], "volume_per_cation_site_A3": 35.25, "by_element": {"Nd": {"coordination": 6.3, "bond_A": 2.322, "bader_charge_e": 2.19}, "Zr": {"coordination": 6.6, "bond_A": 2.14, "bader_charge_e": 2.68}, "O": {"coordination": 3.4, "bond_A": 2.146, "bader_charge_e": -1.34}}, "mean_stress_in_the_plane_GPa": -0.9}, "r²SCAN": {"a_b_c_A": [5.311, 5.096, 5.33], "angles_deg": [98.4, 90.1, 90.0]}, "PBEsol": {"a_b_c_A": [5.279, 5.073, 5.304], "angles_deg": [98.7, 90.0, 90.0]}, "LDA": {"a_b_c_A": [5.234, 5.039, 5.25], "angles_deg": [98.6, 90.0, 90.0]}, "gap_eV": {"r²SCAN+rVV10": 3.94, "r²SCAN": 3.98, "PBEsol": 3.49, "LDA": 3.45, "HSE06": 5.0}, "last_filled_and_first_empty_levels'_shifts_from_the_polar_phase_eV": {"HSE06": [-0.09, 0.08]}, "lowest_sites_found": [{"what": "anion vacancy", "bonded_sites": ["Nd", "Zr", "Zr"], "nearest_dopant_A": 2.1}]}, "antipolar orthorhombic (Pbca)": {"search": "PET-MAD relaxed 18 starts, of which 18 kept this phase, and r²SCAN+rVV10 refined 2.", "r²SCAN+rVV10": {"a_b_c_A": [5.295, 5.083, 5.108], "angles_deg": [90.2, 90.2, 90.0], "volume_per_cation_site_A3": 34.37, "by_element": {"Nd": {"coordination": 6.5, "bond_A": 2.351, "bader_charge_e": 2.2}, "Zr": {"coordination": 6.7, "bond_A": 2.151, "bader_charge_e": 2.69}, "O": {"coordination": 3.4, "bond_A": 2.155, "bader_charge_e": -1.35}}, "mean_stress_in_the_plane_GPa": 1.6}, "r²SCAN": {"a_b_c_A": [5.311, 5.096, 5.122], "angles_deg": [90.2, 90.2, 90.0]}, "PBEsol": {"a_b_c_A": [5.279, 5.073, 5.097], "angles_deg": [90.2, 90.2, 90.0]}, "LDA": {"a_b_c_A": [5.234, 5.039, 5.056], "angles_deg": [90.2, 90.2, 90.0]}, "gap_eV": {"r²SCAN+rVV10": 3.88, "r²SCAN": 3.94, "PBEsol": 3.44, "LDA": 3.4, "HSE06": 4.95}, "last_filled_and_first_empty_levels'_shifts_from_the_polar_phase_eV": {"HSE06": [-0.08, 0.05]}, "lowest_sites_found": [{"what": "anion vacancy", "bonded_sites": ["Nd", "Zr", "Zr"], "nearest_dopant_A": 2.0}]}, "tetragonal (P4₂/nmc)": {"search": "PET-MAD relaxed 25 starts, of which 25 kept this phase, and r²SCAN+rVV10 refined 3.", "r²SCAN+rVV10": {"a_b_c_A": [5.295, 5.083, 5.116], "angles_deg": [90.9, 90.3, 90.0], "volume_per_cation_site_A3": 34.42, "by_element": {"Nd": {"coordination": 7.8, "bond_A": 2.395, "bader_charge_e": 2.22}, "Zr": {"coordination": 6.3, "bond_A": 2.144, "bader_charge_e": 2.69}, "O": {"coordination": 3.2, "bond_A": 2.154, "bader_charge_e": -1.35}}, "mean_stress_in_the_plane_GPa": 1.4, "rms_shift_from_the_pure_phase_A": 0.16, "share_of_Hf_and_Zr_with_eight_bonds_of_those_that_vacancies_allow": 0.84}, "r²SCAN": {"a_b_c_A": [5.311, 5.096, 5.129], "angles_deg": [91.0, 90.3, 90.0]}, "PBEsol": {"a_b_c_A": [5.279, 5.073, 5.102], "angles_deg": [91.0, 90.4, 90.0]}, "LDA": {"a_b_c_A": [5.234, 5.039, 5.056], "angles_deg": [90.8, 90.3, 90.0]}, "gap_eV": {"r²SCAN+rVV10": 4.47, "r²SCAN": 4.48, "PBEsol": 3.96, "LDA": 3.96, "HSE06": 5.58}, "last_filled_and_first_empty_levels'_shifts_from_the_polar_phase_eV": {"HSE06": [-0.08, 0.68]}, "lowest_sites_found": [{"what": "anion vacancy", "bonded_sites": ["Zr", "Zr", "Zr", "Zr"], "nearest_dopant_A": 4.3}]}, "best-oriented polar": {"search": "PET-MAD relaxed 18 starts, of which 18 kept this phase, and r²SCAN+rVV10 refined 2.", "r²SCAN+rVV10": {"a_b_c_A": [5.295, 5.083, 5.122], "angles_deg": [89.7, 90.0, 90.0], "volume_per_cation_site_A3": 34.47, "by_element": {"Nd": {"coordination": 6.5, "bond_A": 2.351, "bader_charge_e": 2.2}, "Zr": {"coordination": 6.6, "bond_A": 2.144, "bader_charge_e": 2.69}, "O": {"coordination": 3.3, "bond_A": 2.149, "bader_charge_e": -1.35}}, "mean_stress_in_the_plane_GPa": 0.0}, "r²SCAN": {"a_b_c_A": [5.311, 5.096, 5.137], "angles_deg": [89.7, 90.0, 90.0]}, "PBEsol": {"a_b_c_A": [5.279, 5.073, 5.11], "angles_deg": [89.7, 90.0, 90.0]}, "LDA": {"a_b_c_A": [5.234, 5.039, 5.069], "angles_deg": [89.7, 90.0, 90.0]}, "gap_eV": {"r²SCAN+rVV10": 3.75, "r²SCAN": 3.8, "PBEsol": 3.33, "LDA": 3.3, "HSE06": 4.82}, "last_filled_and_first_empty_levels'_shifts_from_the_polar_phase_eV": {"HSE06": [0.0, 0.0]}}, "non-polar orthorhombic (Pbcn)": {"not_found": "It wasn't found without stress, so it wasn't tried as a film."}}, "r²SCAN+rVV10_structure_of_the_polar_phase": {"cell_A": [[10.59, 0.0, 0.0], [0.0, 10.167, 0.0], [0.005, 0.049, 10.244]], "fractional_positions": {"Nd": "0.0081 0.0018 0.0054; 0.2424 0.5009 0.2527", "Zr": "0.0149 0.0090 0.4990; 0.9806 0.2466 0.2536; 0.9811 0.2429 0.7513; 0.0131 0.5101 0.0002; 0.0148 0.5096 0.5029; 0.9867 0.7407 0.2506; 0.9832 0.7380 0.7468; 0.2368 0.0146 0.2553; 0.2332 0.0049 0.7453; 0.2604 0.2321 0.9819; 0.2635 0.2394 0.5051; 0.2341 0.5091 0.7507; 0.2664 0.7427 0.9979; 0.2652 0.7451 0.5015; 0.5150 0.0078 0.0023; 0.5164 0.0061 0.5034; 0.5025 0.2372 0.2594; 0.4861 0.2419 0.7520; 0.5134 0.5109 0.9948; 0.5123 0.5126 0.4957; 0.4858 0.7473 0.2483; 0.4843 0.7417 0.7488; 0.7406 0.0080 0.2497; 0.7344 0.0076 0.7515; 0.7625 0.2456 0.0007; 0.7660 0.2424 0.5030; 0.7327 0.5135 0.2500; 0.7318 0.5086 0.7463; 0.7659 0.7377 0.9945; 0.7655 0.7436 0.4995", "O": "0.1457 0.1587 0.1319; 0.1152 0.1492 0.3772; 0.1320 0.1427 0.6241; 0.1223 0.1505 0.8669; 0.0555 0.4107 0.1801; 0.1740 0.4050 0.4501; 0.0632 0.4131 0.6908; 0.1891 0.4139 0.9478; 0.1282 0.6579 0.1207; 0.1153 0.6457 0.3788; 0.1354 0.6430 0.6251; 0.1151 0.6391 0.8720; 0.0736 0.9139 0.2074; 0.1893 0.9182 0.4395; 0.0660 0.9074 0.6784; 0.1911 0.9035 0.9180; 0.3869 0.1406 0.1261; 0.3712 0.1123 0.3766; 0.3865 0.1090 0.6253; 0.3674 0.0995 0.8731; 0.4131 0.3571 0.4028; 0.3145 0.3379 0.6837; 0.4275 0.3432 0.9275; 0.3907 0.6183 0.1198; 0.3723 0.6222 0.3805; 0.3825 0.6044 0.6263; 0.3655 0.6079 0.8732; 0.3240 0.8573 0.1698; 0.4327 0.8494 0.4248; 0.3209 0.8412 0.6760; 0.4392 0.8406 0.9267; 0.6376 0.1430 0.1287; 0.6202 0.1412 0.3814; 0.6360 0.1437 0.6294; 0.6104 0.1434 0.8797; 0.5459 0.4100 0.1731; 0.6704 0.4025 0.4208; 0.5639 0.4065 0.6710; 0.6770 0.4080 0.9235; 0.6351 0.6434 0.1243; 0.6155 0.6455 0.3740; 0.6316 0.6427 0.6219; 0.6166 0.6444 0.8719; 0.5706 0.9138 0.1804; 0.6837 0.9080 0.4267; 0.5677 0.9082 0.6779; 0.6830 0.9114 0.9309; 0.8777 0.1211 0.1356; 0.8654 0.1072 0.3805; 0.8850 0.1070 0.6263; 0.8553 0.1164 0.8715; 0.8062 0.3484 0.1789; 0.9260 0.3454 0.4301; 0.8157 0.3433 0.6768; 0.9338 0.3393 0.9330; 0.8817 0.6094 0.1235; 0.8635 0.6077 0.3732; 0.8815 0.6064 0.6235; 0.8627 0.5955 0.8725; 0.8268 0.8501 0.1673; 0.9329 0.8402 0.4310; 0.8147 0.8413 0.6762; 0.9258 0.8237 0.9163"}}, "run_times": ["one phase's search with PET-MAD, and its r²SCAN+rVV10 relaxations in our DFT code, 10 runs (95 atoms): 572 to 2,931 s each on 8 vCPUs (AMD EPYC).", "tighter r²SCAN+rVV10 relaxations of the phases in our DFT code, 6 runs (95 atoms): 53 to 113 s each on 8 vCPUs (AMD EPYC 9755, Intel Xeon).", "one phase's r²SCAN+rVV10 relaxations in our DFT code as a clamped film, with starts and steps from PET-MAD, 5 runs (95 atoms): 239 to 572 s each on 8 vCPUs (AMD EPYC 9755, Intel Xeon).", "r²SCAN+rVV10 single points in our DFT code, with a search for lower electronic states and Bader charges (95 atoms): 1,443 s on 8 vCPUs (AMD EPYC 9755).", "the phases, bands and saddle relaxed again in r²SCAN, in our DFT code, with steps from PET-MAD (95 atoms): 3,218 s on 8 vCPUs (AMD EPYC 9755).", "tighter r²SCAN relaxations of the phases in our DFT code (95 atoms): 271 s on 8 vCPUs (AMD EPYC 9755).", "r²SCAN single points in our DFT code, with a search for lower electronic states (95 atoms): 895 s on 8 vCPUs (AMD EPYC 9755).", "the phases, bands and saddle relaxed again in PBEsol, in our DFT code, with steps from PET-MAD (95 atoms): 2,010 s on 8 vCPUs (AMD EPYC 9755).", "tighter PBEsol relaxations of the phases in our DFT code (95 atoms): 224 s on 8 vCPUs (AMD EPYC 9755).", "PBEsol single points in our DFT code, with a search for lower electronic states (95 atoms): 544 s on 8 vCPUs (AMD EPYC 9755).", "the phases, bands and saddle relaxed again in LDA, in our DFT code, with steps from PET-MAD (95 atoms): 1,414 s on 8 vCPUs (AMD EPYC 9755).", "tighter LDA relaxations of the phases in our DFT code (95 atoms): 226 s on 8 vCPUs (AMD EPYC 9755).", "LDA single points in our DFT code, with a search for lower electronic states (95 atoms): 452 s on 8 vCPUs (AMD EPYC 9755).", "HSE06 single points in our DFT code, with a search for lower electronic states, 2 runs (95 atoms): 13 to 66 s each on one H100."]}